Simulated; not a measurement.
{"molecule": "GaCl2", "what": "The cross section and rate for the ionisation of gallium dichloride by electrons, with its polarisability, in the gas", "formula": "Cl2Ga", "about": "Each species is calculated as one molecule in vacuum, in its lowest form found. Molecules are chosen to fill series, and some have never been made.", "series": ["The ions of MCl2, in the gas", "The ions of GaClX, in the gas", "The ions of GaX2, in the gas", "The ions of GaH₂₋ₙClₙ, in the gas", "The ions of GaMe₂₋ₙClₙ, in the gas", "The ions of GaEt₂₋ₙClₙ, in the gas", "The ions of GaF₂₋ₙClₙ, in the gas", "The ions of GaClₙ, in the gas", "The ions of GaCl₂₋ₙBrₙ, in the gas", "The ions of GaCl₂₋ₙIₙ, in the gas", "The ions of GaCl₂₋ₙ(NH2)ₙ, in the gas", "The ions of GaCl₂₋ₙ(NMe2)ₙ, in the gas", "The ions of GaCl₂₋ₙ(NEtMe)ₙ, in the gas", "The ions of GaCl₂₋ₙ(NEt2)ₙ, in the gas", "The ions of GaCl₂₋ₙ(OH)ₙ, in the gas", "The ions of GaCl₂₋ₙ(OMe)ₙ, in the gas", "The ions of GaCl₂₋ₙ(OEt)ₙ, in the gas", "The ions of GaCl₂₋ₙ(OiPr)ₙ, in the gas"], "method": {"structure": "The lowest form found of the neutral, a doublet, from starts that the learned potential OrbMol-v2 proposed. It was relaxed in ωB97X-D3(BJ), in PySCF.", "cross_section": "The binary-encounter-Bethe (BEB) model of Kim and Rudd (Phys. Rev. A 50, 3954), a formula with no fitted constant, on the binding and kinetic energies of Hartree–Fock orbitals from PySCF 2.15.1. Those are in def2-TZVP. The level with the largest share (97%) of the orbital that ωB97X-D3(BJ)'s ion lacks is moved to ωB97M-V's vertical ionisation energy, as is any that lies above that, and the others keep Hartree–Fock's energies, which are often too deep. The rates depend strongly on those levels, so they're rougher than the peak. It's the total over all the ions that a collision gives, but leaves out excitation followed by autoionisation. Orbitals of like energies are listed together. Atoms beyond Ne have that basis uncontracted, and SBKJC core potentials, after Huo and Kim (Chem. Phys. Lett. 319, 576). Ionisation from those cores is left out.", "on_G₀W₀'s_levels": "The same sum, on ωB97X-D3(BJ)'s orbitals in that basis, with their binding energies from PySCF's G₀W₀ (density-fitted, by analytic continuation), and with no level moved. Each estimates a band of the photoelectron spectrum, without spin–orbit coupling, though beyond about 20 eV a real band often breaks up into satellites. Levels that DFT puts deeper than 40 eV only keep DFT's energies, and are marked so. A level's make-up is Löwdin's, in the free atoms' orbitals. Each spin has levels of its own, which only roughly stand for the ion's multiplets.", "dipole_and_polarisability": "ωB97M-V without its VV10 term, in PySCF, with all electrons in x2c-TZVPPall and diffuse functions. The polarisability is the electronic part alone, from the dipole in small static fields."}, "checks_against_measurements": ["On 13 measured peak cross sections of main-group molecules (etchants, CO2 and halides of Si, Ga, Ge and Sn), BEB on Hartree–Fock's levels is off by a mean of 1.54 Å² (20.6%), and it misses the limits that were set beforehand (20% in values, 50% in their differences, and 85% of those with the right sign). Its mean signed error is -9.8%, and its largest is 3.71 Å². Its differences between related molecules are 38% off, and 10 of the 11 that are clearly not zero have the right sign. On those 13, BEB on G₀W₀'s levels is off by 22.7%, and misses the limits too. On 7 more (alcohols, oxides of nitrogen and C2H2), which are too few to judge, the two are off by 12.5% and 20.6%, or 16.1% and 19.5% with a rough value for SiMe4.", "The rates, and the cross sections away from the peak, aren't checked.", "On 240 measured photoelectron bands up to 20 eV, of 50 small closed-shell molecules with no metal (matched in order), G₀W₀ is off by a mean of 0.24 eV (1.6%) and at most 1.0 eV, which passes the limit of 3% that was set beforehand. On 58 measured first bands of closed shells, many with heavy atoms, G₀W₀ is off by a mean of 0.15 eV (1.3%) and at most 0.5 eV, which passes the limit of 3% that was set beforehand. Radicals' aren't checked.", "On 16 measured polarisabilities (of hydrides, halides, three metallocenes and OsO4), ωB97M-V is off by a mean of 0.31 Å³ (3.6%), which passes the limit of 6% that was set beforehand, as do its trends. It had no case like this one, so this counts as unchecked."], "vertical_ionisation_energy_eV": {"ωB97M-V": 9.32, "PBE0-D3(BJ)": 9.34, "r²SCAN-D4": 9.42, "B2GP-PLYP-D3(BJ)": 9.28, "CCSD(T)": 9.28}, "Hartree–Fock_orbitals_[binding_eV,kinetic_eV,electrons]": [[9.8, 24.9, 1, "moved to the ionisation energy"], [12.5, 24.7, 4], [13.0, 22.5, 3], [13.3, 22.3, 1], [13.4, 26.6, 1], [14.3, 26.5, 1], [15.8, 22.8, 1], [16.8, 22.1, 1], [29.0, 30.2, 2], [29.4, 26.6, 2], [33.9, 347.0, 10], [125.0, 166.7, 6], [181.0, 88.6, 2]], "BEB_cross_section_Å²": {"10 eV": 0.0611, "12 eV": 0.246, "15 eV": 1.31, "20 eV": 3.61, "30 eV": 6.44, "50 eV": 8.65, "70 eV": 9.04, "100 eV": 8.71, "200 eV": 6.89, "500 eV": 4.14, "1000 eV": 2.57}, "its_peak": {"eV": 70, "Å²": 9.04}, "BEB_rate_coefficient_for_Maxwellian_electrons_m³_per_s": {"kT = 2 eV": {"value": 2e-16, "with_the_methods'_highest_and_lowest_ionisation_energies": [2e-16, 2.1e-16]}, "kT = 3 eV": {"value": 1.8e-15, "with_the_methods'_highest_and_lowest_ionisation_energies": [1.8e-15, 1.8e-15]}, "kT = 5 eV": {"value": 1.2e-14, "with_the_methods'_highest_and_lowest_ionisation_energies": [1.2e-14, 1.2e-14]}, "kT = 10 eV": {"value": 6.5e-14, "with_the_methods'_highest_and_lowest_ionisation_energies": [6.4e-14, 6.5e-14]}}, "on_G₀W₀'s_levels": {"G₀W₀_levels_[binding_eV,kinetic_eV,electrons,make-up]": [[9.4, 27.6, 1, "38% Cl 3p, 38% Ga 4s"], [11.9, 25.8, 3, "99% Cl 3p"], [12.0, 25.3, 1, "99% Cl 3p"], [12.4, 23.0, 3, "90% Cl 3p"], [12.6, 23.2, 1, "87% Cl 3p"], [12.8, 28.0, 1, "86% Cl 3p"], [13.5, 28.1, 1, "89% Cl 3p"], [15.1, 23.6, 1, "61% Cl 3p, 29% Ga 4s"], [15.7, 23.2, 1, "54% Cl 3p, 36% Ga 4s"], [24.9, 92.5, 2, "68% Cl 3s, 20% Ga 3d"], [25.1, 104.7, 2, "65% Cl 3s, 24% Ga 3d"], [27.8, 270.8, 4, "78% Ga 3d"], [27.9, 353.5, 6, "100% Ga 3d"], [106.8, 165.6, 6, "100% Ga 3p", "DFT's"], [157.7, 87.9, 2, "100% Ga 3s", "DFT's"]], "BEB_cross_section_Å²": {"10 eV": 0.0529, "12 eV": 0.246, "15 eV": 1.68, "20 eV": 4.17, "30 eV": 7.17, "50 eV": 9.41, "70 eV": 9.76, "100 eV": 9.38, "200 eV": 7.47, "500 eV": 4.54, "1000 eV": 2.83}, "its_peak": {"eV": 69, "Å²": 9.76}, "BEB_rate_coefficient_for_Maxwellian_electrons_m³_per_s": {"kT = 2 eV": 2.5e-16, "kT = 3 eV": 2.1e-15, "kT = 5 eV": 1.4e-14, "kT = 10 eV": 7.3e-14}, "agreement": "Its first level, at 9.37 eV, is within 1% of ωB97M-V's vertical ionisation energy. Its peak is 8% above that on Hartree–Fock's levels, and its rate at kT = 3 eV is 20% above theirs."}, "in_ωB97M-V": {"dipole_moment_D": 1.88, "mean_polarisability_Å³": 9.04}, "atoms_in_ωB97X-D3(BJ)_Å": "Ga 0.000 0.000 0.000; Cl -2.012 -0.544 0.536; Cl 1.082 -1.322 -1.309", "run_times": ["ωB97X-D3(BJ) relaxations of a neutral species, with its vibrations, and its single points in four functionals and with spin–orbit coupling, and its ions at that structure, its Hartree–Fock orbitals and its dipole in small fields, in PySCF (3 atoms): 147 s on 4 vCPUs (AMD EPYC).", "ωB97X-D3(BJ) single points of a neutral and its cation, with the neutral's Hartree–Fock orbitals and G0W0 levels, in PySCF (3 atoms): 49 s on 4 vCPUs (AMD EPYC)."]}